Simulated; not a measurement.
{"fragment": "SiH2Cl2", "formula": "SiH2Cl2", "covered_by": "Cl*, 10 in the cell, or 8.5 a nm²", "face": "CoSi(100)", "about": "Part of a network of reactions for the thermal atomic layer deposition of CoSi on itself. The slab was cut from the crystal at rev-vdW-DF2's lattice (a = 4.419 Å), and is 7.5 Å thick, with its lowest 50% of atoms held and Co and Si outermost. In rev-vdW-DF2 it had the lowest surface energy, by only 1 to 3%, of 29 endings of 6 low-index faces that aren't polar, each in its smallest cell, at chemical potentials midway between those of the film's equilibria with its two neighbouring solids. In rev-vdW-DF2's tests of this slab with Cl, CO and an adatom, a finer k-mesh than the energies' moved an energy of adsorption by up to 0.008 eV (0.5%), a wider cell (where the site was the same) by 0.005 eV (0.3%), and more held layers by 0.01 eV (0.7%), where the percentages are of those energies' mean size. The clean slab has no moment in rev-vdW-DF2, but r²SCAN+rVV10 has a magnetic state that is 20 meV an atom lower, which isn't used.", "method": "Plane-wave PAW DFT in our DFT code. rev-vdW-DF2 made the structures and vibrations, from starts that learned potentials proposed, and r²SCAN+rVV10, optB88-vdW and RPBE are single points on those structures. optB88-vdW is close kin to rev-vdW-DF2, so their agreement shows little. RPBE has no dispersion, so it binds large fragments too weakly, to the slab and to each other. A star marks what is adsorbed. Energies are electronic, with no zero-point energy unless they say so. PET-MAD ran with D3 dispersion. The slab is Co48Si48, with its lowest 48 atoms held, in a cell of 1.17 nm² by 27.5 Å, with a dipole correction. Its k-mesh is 2×2 shifted for structures and 3×3 for energies, which are extrapolated from a Gaussian smearing of 0.2 eV. Each energy had a search for lower electronic states. rev-vdW-DF2's also tested for a magnet, and the other methods have spin only where it found one. In a bond or a structure the slab's atoms are marked (s) and the layer's (l), and z is from the slab's highest atom under the layer alone. Atoms count as bonded within 1.22 times the sum of their covalent radii plus 0.1 Å, and hollows of different stacking aren't told apart. Wavenumbers are with the slab held still, so by the reduced mass the stretch of a bond to one of its atoms is too low, by up to about half where that atom is much the lighter. The layer is held still too, so the stretch of a heavy atom's bond to one of its light atoms can be several times too low. The layer's copies are spectators, and whatever the equation names is added to them. Every structure has that same count, which stay whole on the slab but are arranged anew, and its energy is taken against the layer alone, as its own search arranged it, which needn't be the lowest way. What is added can squeeze the spectators into the rest of a small cell, which can cost more than on a wide face at this coverage. Only a metal atom that is added, bare or in a complex, may bond to spectators, and not if one of its ligands is their like. Any other bond to one counts as another species, and so as another step. Whether such a layer would form, or last at a process's temperature, isn't tested here.", "the_layer_alone_in_rev-vdW-DF2": {"copies_by_their_bonds": {"Cl to 1 Co and 1 Si": 8, "Cl to 1 Si": 2}, "it_rebuilds_the_face": "It moves atoms of the slab by up to about 1.1 Å."}, "known_errors": ["Against 9 binding energies of H, O and small molecules on Ru, Rh and Ir, derived from measurements, the mean absolute error was 0.33 eV (29% of the mean size) in rev-vdW-DF2, 0.49 (43%) in r²SCAN+rVV10, 0.33 (29%) in optB88-vdW and 0.29 (25%) in RPBE. In rev-vdW-DF2, all of them were too strong. RPBE's error is mostly that of NH₃ and two alkanes, which it binds too weakly or not at all. In rev-vdW-DF2, 7 differences between them of over 0.2 eV (0.61 on average) were 25% off, and 100% had the right sign. So rev-vdW-DF2 missed our pass mark (0.2 eV and 25%, with differences under 50% off and 85% right in sign). Trends between faces are barely tested. No measured case had a halogen, a precursor or a large ligand, or was on Mo or a compound.", "That check is of clean faces. Among spectators only two values were checked, water's binding among O on Ru and CO's barrier to burning among O on Rh (with 0.44 of a layer, against the measured 0.5), and the mean absolute error was 0.18 eV (20% of the mean size) in rev-vdW-DF2, 0.33 (37%) in r²SCAN+rVV10, 0.18 (21%) in optB88-vdW and 0.27 (30%) in RPBE. These are too few for a pass.", "A lower arrangement may exist. A fragment that is no step's reactant has seldom had such a start.", "Of 161 random states and tops on covered faces, a search twice as long from another seed found one lower by over 0.1 eV for 29 (18%), by 1.12 eV at most, and only a higher one for 25. It found one for 1 of the 2 that had none.", "In 14 random cases with no spin in the narrower cells, VASP's r²SCAN+rVV10 gave the saddles' heights over their two ends within 0.008 eV of this program's on average (1.0% of their mean size), and 0.04 eV at worst."], "search": "The learned potential PET-MAD relaxed 112 starts, and then 96 changes to the lowest. The starts brought the free molecule down onto the layer or into a hole in it, or took its poses from the clean face, so a lower form may lie behind a barrier. Some were set aside, as it broke up (6 starts); it bonded to a spectator (4 starts); two spectators came within bonding distance (3 starts); a spectator rose out of contact with the slab (2 starts). Another learned potential relaxed the lowest again. DFT relaxed 5 of the proposed structures.", "reaction": "SiH2Cl2(g) → SiH2Cl2*", "its_energy_eV": {"covered": {"rev-vdW-DF2": -0.31, "r²SCAN+rVV10": -0.33, "optB88-vdW": -0.43, "RPBE": 0.16, "range": "0.59 eV, 192% of their mean size (0.12 eV without RPBE)", "signs": "differ, but only by RPBE's"}, "clean": {"rev-vdW-DF2": -1.66, "r²SCAN+rVV10": -1.88, "optB88-vdW": -1.6, "RPBE": -0.72}}, "rise_from_the_clean_face_eV": {"rev-vdW-DF2": 1.35, "r²SCAN+rVV10": 1.55, "optB88-vdW": 1.18, "RPBE": 0.88, "range": "0.67 eV, 54% of their mean size (0.37 eV without RPBE)", "signs": "agree"}, "entrance": {"about": "A rough estimate of what it costs to get through the layer. PET-MAD pressed the molecule through the layer onto the slab and lifted it off in several ways, and DFT relaxed only the highest point of the lowest one or two, with the height of its centre held and springs that keep its bonds from stretching far, which can raise it. A point whose layer then moved by over 0.8 Å is passed over, so the easiest way in may be lower. It lay 1.5 Å from the slab. That is no saddle, it includes any rearranging of the layer, and the factor has no entropy.", "above_the_free_molecule_eV": {"r²SCAN+rVV10": 0.77, "optB88-vdW": 0.96, "RPBE": 2.41, "signs": "agree"}, "°C": [200, 300, 400], "log10_Boltzmann_factor": {"rev-vdW-DF2": [-9.2, -7.6, -6.4], "r²SCAN+rVV10": [-8.2, -6.8, -5.8], "optB88-vdW": [-10.2, -8.5, -7.2], "RPBE": [-25.6, -21.2, -18.0], "range": [17.4, 14.4, 12.2], "range_without_RPBE": [2.0, 1.7, 1.4]}}, "in_rev-vdW-DF2": {"bonded": "it lies clear of the slab", "bonded_on_the_clean_face": "Si to 1 Co; H to 1 Co; Cl to 1 Co", "bonds_to_the_slab_Å": "none, and the nearest contact is 4.79 Å", "own_bonds_Å": {"Cl1–Si2": 2.06, "Si2–H3": 1.48, "Si2–H4": 1.48, "Si2–Cl5": 2.05}, "bader_charge_e": 0.01, "bader_charges_e": {"Cl1": -0.74, "Si2": 2.75, "H3": -0.63, "H4": -0.63, "Cl5": -0.74}, "work_function_eV": {"the_layer_alone": 5.66, "with_it": 5.42}, "wavenumbers_cm-1": "22 25 26 42 43 68 180 502 552 577 683 837 925 2201 2219", "to_the_nearest_spectators_Å": ["Cl5–Cl(l) 3.64", "Cl5–Cl(l) 3.66", "Cl1–Cl(l) 3.70"], "structure_Å": "Cl1 0.00 0.00 4.17; Si2 0.18 -1.97 4.72; H3 0.50 -2.02 6.16; H4 -1.08 -2.67 4.38; Cl5 1.72 -2.84 3.68; Cl(l) 1.24 -5.38 1.12; Cl(l) 4.53 -3.53 1.44; Cl(l) -2.42 -0.22 1.37"}, "notes": ["SiH2Cl2* is bound differently on the clean face (Si to 1 Co; H to 1 Co; Cl to 1 Co), so the two faces' values are of unlike states."], "doubts": ["Some of these results are doubtful; see the notes after them."], "notes_on_the_results": {"doubts": ["SiH2Cl2*, with the layer, moves an atom of the slab by about 1.15 Å, so it doesn't simply lie on the face as that was cut.", "On PET-MAD 12 of 112 starts of SiH2Cl2* broke up, so it may split where it reaches the slab, as most of those starts put it in a ready hole in the layer. Its state is only the lowest that stayed whole.", "In rev-vdW-DF2 1 of 3 starts of SiH2Cl2* on the clean face didn't stay as they were. The lowest of those became SiHCl2* + H*, 0.18 eV above the given state, which may be short-lived.", "On PET-MAD 21 of 112 starts of SiH2Cl2* on the clean face broke up, so it may split as it lands. Its state is only the lowest that stayed whole."]}, "run_times": ["a search for a fragment's layers with the learned potential PET-MAD (114 atoms): 3,923 s on 16 vCPUs (AMD EPYC).", "anneals by molecular dynamics, and relaxations with a learned potential, and not DFT (106 atoms): 85 s on one shared H100.", "relaxations with a learned potential, and not DFT, 2 runs (106 to 111 atoms): 1 to 5 s each on one shared H100.", "rev-vdW-DF2 relaxation of a slab in our DFT code, 9 runs (106 to 111 atoms): 100 to 493 s each on 16 vCPUs (AMD EPYC, Intel Xeon).", "rev-vdW-DF2 single point on a slab in our DFT code, with a search for lower electronic states, 7 runs (106 to 111 atoms): 36 to 1,283 s each on 16 vCPUs (AMD EPYC, Intel Xeon).", "a search for a fragment's poses with the learned potential PET-MAD (101 atoms): 979 s on 16 vCPUs (AMD EPYC).", "a search for a fragment's poses among spectators with the learned potential PET-MAD (111 atoms): 1,868 s on 16 vCPUs (AMD EPYC).", "r²SCAN+rVV10 single point on a slab in our DFT code, with a search for lower electronic states, 4 runs (106 to 111 atoms): 162 to 275 s each on 16 vCPUs (AMD EPYC).", "optB88-vdW single point on a slab in our DFT code, with a search for lower electronic states, 3 runs (106 to 111 atoms): 56 to 95 s each on 16 vCPUs (AMD EPYC).", "RPBE single point on a slab in our DFT code, with a search for lower electronic states, 3 runs (106 to 111 atoms): 47 to 70 s each on 16 vCPUs (AMD EPYC).", "rev-vdW-DF2 force constants of an adsorbate by finite differences in our DFT code (111 atoms): 465 s on 16 vCPUs (AMD EPYC).", "rev-vdW-DF2 relaxation with a molecule's height held in our DFT code, with the learned potential PET-MAD choosing the steps, 2 runs (111 atoms): 173 to 403 s each on 16 vCPUs (Intel Xeon).", "optB88-vdW single point on a slab in our DFT code, with a search for lower electronic states (111 atoms): 1,832 s on 32 vCPUs (Intel Xeon).", "RPBE single point on a slab in our DFT code, with a search for lower electronic states (111 atoms): 728 s on 32 vCPUs (AMD EPYC)."]}